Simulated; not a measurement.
{"formula": "CsLiReCl6", "space_group": "P312", "property": "refractive index and optical absorption", "method": {"name": "r²SCAN+rVV10 by independent particles, moved to HSE06's gap, without excitons, local fields, phonons or spin–orbit coupling", "program": "dft", "known_error": "We have no test on magnets, and in our tests on 54 other crystals with direct gaps over 1.2 eV, it missed the refractive index measured below the gap by 3% on average."}, "notes": ["In a magnet one shift for all transitions is crude, and those within an ion's own shell, which colour many such crystals, are missing. If p, d or f levels of Re form a band edge, spin–orbit coupling mixes them, which can brighten a weak or forbidden transition, though not one that parity forbids, and can shrink the spread between polarisations.", "Spin–orbit coupling, which is left out, may change the gap and this spectrum.", "The onsets share the error of HSE06's gap. In our one test on a magnet of a 4d or 5d metal HSE06's gap was about 2 eV wider than the measured one, and in 44 magnetic insulators of 3d metals it missed by 0.7 eV on average.", "The remaining notes are on the crystal's structure and ground state.", "Without a U, the gap in r²SCAN+rVV10 of a compound with moments on an open d shell can be several times too narrow.", "With spin–orbit coupling a gap in r²SCAN+rVV10 is usually too narrow, so it needn't be nearer the real one than the gap without.", "The magnetic orders were compared without spin–orbit coupling, which is strong on Re, and can change which is lowest.", "r²SCAN+rVV10 can choose the wrong magnetic order, or give one to a crystal that really has none."], "caution": "Some of these results are doubtful; see the notes after them.", "structure": {"cell": {"a": 6.337, "c": 7.79}, "sites": [["Cs", "1a", 0, 0, 0], ["Li", "1d", "1/3", "2/3", 0.5], ["Re", "1f", "2/3", "1/3", 0.5], ["Cl", "6l", 0.3718, 0.0201, 0.6755]], "relaxed_in": "r²SCAN+rVV10", "starting_structure": "a calculated one from the Alexandria database"}, "values": {"refractive_index_at_long_wavelengths": 1.75, "electronic_permittivity": 3.08, "refractive_index_at_589_nm": 1.8, "refractive_index_at_589_nm_by_polarisation": {"across c": 1.8, "along c": 1.79}, "birefringence_at_long_wavelengths": 0.004, "birefringence_at_589_nm": 0.012, "abbe_number": 22, "onset_of_direct_absorption_at_1_per_μm_eV": 3.22, "onset_above_band_gap_eV": 0.09, "onset_of_direct_absorption_at_10_per_μm_eV": 4.63, "direct_absorption_at_589_nm_per_μm": 0, "efficiency_of_an_ideal_solar_cell_0.5_μm_thick_by_direct_absorption_percent": 1.6}, "ground_state": {"method": "r²SCAN+rVV10", "program": "dft", "energy_above_hull_meV_per_atom": 45, "magnetic_order": "antiferromagnetic"}, "notes_on_the_results": {"notes": ["Every transition is moved up by 1.09 eV, which makes the least direct gap 3.15 eV, as in HSE06. The band gap in HSE06 is 3.13 eV, and without phonons nothing is absorbed between the two.", "The transition across r²SCAN+rVV10's least direct gap is forbidden or nearly so: its Kane energy 2|p|²/m is under 0.01 eV. The first transition at that point whose mean Kane energy is 1 eV or more lies 2.18 eV higher.", "Some polarisation reaches 1 per μm at 3.20 eV, and at 3.32 eV all of them do, a spread of 0.12 eV. By axis, it is first reached at 3.21 eV across c and 3.32 eV along c.", "Up to 10 eV, the mean ε₂, smoothed by 0.1 eV, has 6 peaks, of which the lowest in energy and the most prominent are 0.39 at 3.3 eV, 4.1 at 5.2 eV, 2.6 at 6.7 eV and 3.7 at 8.5 eV.", "Sunlight (AM1.5G) offers 1.2 mA/cm² above the band gap of 3.13 eV, of which a film 500 nm thick on a mirror, with no reflection at its front, absorbs 0.6. With only the radiative loss of a perfect absorber with that gap, a film's efficiency would be 1.6%.", "The order of its spins splits polarisations that the given structure makes alike, so the spread of the onsets is unsure, and the birefringence may owe something to that order."]}, "run_times": {"this_property": ["HSE06 single point with band energies (18 atoms, 12 k-points, bands at 6 k-points, spin-polarised): 1.9 min on 16 vCPUs (Intel Xeon).", "r²SCAN+rVV10 single point with independent-particle optics (18 atoms, 90 k-points, 174 bands, k·p interpolation between the k-points, spin-polarised): 2.2 min on 16 vCPUs (Intel Xeon).", "r²SCAN+rVV10 single point with independent-particle optics (18 atoms, 90 k-points, 1 k-point for the optics, 44 empty bands, spin-polarised): 75 s on 16 vCPUs (Intel Xeon).", "Together these used 85 vCPU-minutes."]}}